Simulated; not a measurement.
{"formula": "C8H14O12Sr2", "space_group": "P2_1/c", "property": "effective masses", "method": {"name": "r²SCAN+rVV10 without spin–orbit coupling or phonons, as the bare bands' conductivity masses, averaged over each edge's carriers at 300 K", "program": "The DFT code and BoltzTraP2 26.3.1"}, "notes": ["A carrier's mass is the harmonic mean over directions.", "The distance to the next band is the least at one k-point, among the states within 0.1 eV of the edge.", "Coordinates of k are in the reciprocal axes of the conventional cell.", "The remaining notes are on the crystal's structure and ground state.", "The gap in r²SCAN+rVV10 is typically 20 to 30% too narrow, by our tests."], "caution": "Some of these results are doubtful; see the notes after them.", "values": {"electron_mass_mₑ": 5.0, "electron_masses_by_direction_mₑ": {"at 7° from the normal to the bc plane": 3.1, "along b": 4.7, "at 7° from c": 16}, "electron_density_of_states_mass_mₑ": 5.1, "effective_density_of_conduction_states_at_300_K_per_cm3": 2.9e+20, "conduction_bottom_at": "zone-boundary point k = (0.5, 0, 0)", "distance_to_the_next_conduction_band_eV": 0.0, "hole_mass_mₑ": 12, "hole_masses_by_direction_mₑ": {"along b": 8.8, "at 7° from the normal to the ab plane": 11, "at 7° from a": 24}, "hole_density_of_states_mass_mₑ": 12, "effective_density_of_valence_states_at_300_K_per_cm3": 1.1e+21, "valence_top_at": "zone-boundary point k = (0, 0.5, 0.5)", "distance_to_the_next_valence_band_eV": 0.0}, "structure": {"cell": {"a": 8.65, "b": 7.818, "c": 12.56, "beta": 127.55}, "sites": [["Sr", "4e", 0.1131, 0.0436, 0.3925], ["H", "4e", 0.0179, 0.573, 0.6196], ["H", "4e", 0.302, 0.6285, 0.609], ["H", "4e", 0.2901, 0.673, 0.3041], ["H", "4e", 0.3349, 0.0933, 0.1156], ["H", "4e", 0.3234, 0.5457, 0.2232], ["H", "4e", 0.3438, 0.1206, 0.8908], ["H", "4e", 0.4785, 0.2355, 0.5005], ["C", "4e", 0.0251, 0.1967, 0.0991], ["C", "4e", 0.0628, 0.016, 0.076], ["C", "4e", 0.2807, 0.5086, 0.6444], ["C", "4e", 0.4096, 0.5274, 0.7963], ["O", "4e", 0.015, 0.7208, 0.3208], ["O", "4e", 0.0305, 0.1835, 0.5342], ["O", "4e", 0.265, 0.5559, 0.2706], ["O", "4e", 0.3367, 0.5959, 0.848], ["O", "4e", 0.3481, 0.2161, 0.9427], ["O", "4e", 0.4145, 0.5179, 0.137]], "relaxed_in": "r²SCAN+rVV10", "starting_structure": "a measured one from the Crystallography Open Database"}, "ground_state": {"method": "r²SCAN+rVV10", "program": "dft", "energy_above_hull_meV_per_atom": 71, "magnetic_order": "none"}, "notes_on_the_results": {"notes": ["Two bands meet at the valence top, to within 5 meV."], "on_the_method": {"known_error": "We have no test on bands as narrow as its electrons' and holes', whose masses depend strongly on the functional, and whose real carriers often hop as small polarons."}}, "run_times": {"this_property": ["r²SCAN+rVV10 single point with band energies, 7 runs (72 atoms, 18 k-points): from 10 s (bands at 2 k-points) to 93 s (bands at 320 k-points) on 16 vCPUs (AMD EPYC), summing to 5.1 min.", "BoltzTraP2, band interpolation and Boltzmann transport (72 atoms, 15 bands, 415 irreducible k-points): 10 s on 4 vCPUs (Intel Xeon).", "Together these used 83 vCPU-minutes."]}}